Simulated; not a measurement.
{"formula": "Sr5P4", "space_group": "Cmce", "property": "Seebeck coefficient against doping and temperature", "of": {"carriers": "electrons"}, "method": {"name": "Boltzmann equation at a constant relaxation time, on r²SCAN's bands with spin–orbit coupling and without rVV10", "program": "The DFT code and BoltzTraP2 26.3.1", "known_error": "In our only tests with gaps over 1 eV in r²SCAN, on three oxides and TiCoSb, whose gaps reach 2.2 eV, it fell short of all 14 measured coefficients, typically by a third."}, "notes": ["BoltzTraP2 interpolated the bands from 388 k-points that symmetry leaves distinct, and misses further points near the edges by about 2 meV.", "Each mass is that of one parabolic band with as many electrons and the same conductivity or Seebeck coefficient. Those are of the electrons alone, and count the undoped crystal's own among them.", "While one sign of carrier conducts, the coefficient depends on how the relaxation time changes with energy, and not on its length. The second set of values has scattering in proportion to the density of states, which in doped crystals missed measurements by more, nearly always falling short, and sometimes had the wrong sign.", "The highest power factor is sought among the dopings of 10¹⁷ to 10²¹ per cm³ that give the coefficient the carriers' own sign, and leave the Fermi level within 0.5 eV of the gap.", "Doping only moves the Fermi level in the static crystal's bands, which is crude at 10²¹ per cm³. Phonon drag and polarons are left out, and whether the crystal can be so doped or so heated isn't calculated."], "caution": "Some of these results are doubtful; see the notes after them.", "values": {"net_doping_per_cm3": [1e+18, 1e+19, 1e+20, 1e+21], "seebeck_coefficient_microvolt_per_K": {"300 K": [-709, -511, -315, -129], "600 K": [-763, -565, -367, -166], "900 K": [-436, -578, -386, -183]}, "seebeck_coefficient_with_scattering_by_density_of_states_microvolt_per_K": {"300 K": [-660, -463, -275, -141], "600 K": [-770, -574, -378, -189], "900 K": [52, -582, -415, -218]}, "seebeck_coefficient_by_axis_microvolt_per_K": {"a": {"300 K": [-627, -428, -230, -27], "600 K": [-681, -482, -284, -82], "900 K": [-328, -509, -318, -121]}, "b": {"300 K": [-720, -522, -325, -135], "600 K": [-769, -571, -372, -169], "900 K": [-502, -583, -390, -186]}, "c": {"300 K": [-706, -508, -313, -127], "600 K": [-761, -563, -365, -164], "900 K": [-385, -575, -384, -181]}}, "conductivity_over_relaxation_time_1e18_per_ohm_m_s": {"300 K": [0.024, 0.24, 2.4, 22], "600 K": [0.021, 0.21, 2.1, 20], "900 K": [0.032, 0.2, 2.0, 19]}, "conductivity_over_relaxation_time_by_axis_1e18_per_ohm_m_s": {"a": {"300 K": [0.0028, 0.028, 0.25, 1.2], "600 K": [0.0012, 0.012, 0.12, 0.75], "900 K": [0.0013, 0.008, 0.077, 0.57]}, "b": {"300 K": [0.031, 0.31, 3.1, 30], "600 K": [0.029, 0.29, 2.9, 29], "900 K": [0.043, 0.28, 2.8, 27]}, "c": {"300 K": [0.039, 0.39, 3.8, 34], "600 K": [0.033, 0.33, 3.3, 31], "900 K": [0.052, 0.31, 3.0, 29]}}, "undoped_seebeck_coefficient_microvolt_per_K": {"600 K": 67, "900 K": 1}, "undoped_seebeck_coefficient_with_scattering_by_density_of_states_microvolt_per_K": {"600 K": 717, "900 K": 427}, "undoped_seebeck_coefficient_by_axis_microvolt_per_K": {"a": {"600 K": -130, "900 K": 134}, "b": {"600 K": -62, "900 K": -101}, "c": {"600 K": 162, "900 K": 71}}, "undoped_conductivity_over_relaxation_time_1e18_per_ohm_m_s": {"600 K": 0.00057, "900 K": 0.027}, "undoped_conductivity_over_relaxation_time_by_axis_1e18_per_ohm_m_s": {"a": {"600 K": 2.7e-05, "900 K": 0.0012}, "b": {"600 K": 0.00069, "900 K": 0.033}, "c": {"600 K": 0.001, "900 K": 0.046}}, "undoped_carriers_of_each_sign_per_cm3": {"600 K": 1.2e+16, "900 K": 6.2e+17}, "fermi_level_above_the_conduction_band_bottom_eV": {"300 K": [-0.15, -0.09, -0.03, 0.05], "600 K": [-0.35, -0.23, -0.11, 0.03], "900 K": [-0.54, -0.38, -0.2, 0.0]}, "conductivity_mass_in_electron_masses": {"300 K": [1.2, 1.2, 1.2, 1.3], "600 K": [1.3, 1.3, 1.3, 1.4], "900 K": [1.4, 1.4, 1.4, 1.5]}, "seebeck_mass_in_electron_masses": {"300 K": [5.3, 5.3, 5.3, 4.9], "600 K": [4.1, 4.0, 4.0, 3.5], "900 K": [3.1, 3.1, 3.1, 2.8]}, "highest_power_factor_over_relaxation_time_1e10_W_per_m_K2_s": {"300 K": 39, "600 K": 56, "900 K": 63}, "doping_at_that_power_factor_per_cm3": {"300 K": 6e+20, "600 K": 8e+20, "900 K": 9e+20}, "seebeck_coefficient_at_that_power_factor_microvolt_per_K": {"300 K": -169, "600 K": -186, "900 K": -190}, "gap_of_these_bands_eV": 1.06}, "structure": {"cell": {"a": 15.729, "b": 7.918, "c": 7.963}, "sites": [["Sr", "4a", 0, 0, 0], ["Sr", "16g", 0.147, 0.1686, 0.3365], ["P", "8d", 0.1963, 0, 0], ["P", "8f", 0, 0.103, 0.6025]], "relaxed_in": "r²SCAN+rVV10", "starting_structure": "a guess, made by putting other elements into another crystal's structure, and relaxing or resizing it with learned potentials"}, "ground_state": {"method": "r²SCAN+rVV10", "program": "dft", "energy_above_hull_meV_per_atom": 0, "magnetic_order": "none"}, "notes_on_the_results": {"notes": ["The undoped crystal's own electrons and holes change the coefficient by 10 μV/K or more up to 10¹⁸ per cm³ at 900 K, and the second set's often at heavier doping and lower temperature too. Those values hang on the gap, and on giving electrons and holes the same relaxation time. r²SCAN usually makes a gap too narrow. HSE06 gives these bands a gap of 1.49 eV.", "The bands have a gap of 1.06 eV, against a gap of 1.06 eV without spin–orbit coupling.", "Within 0.3 eV of their bottom, the conduction bands have minima at the zone-boundary point k = (0, 0, 0.5) (one valley, shared by 2 bands), at a point near k = (0, 0.5, 0) (2 valleys) and at the zone-boundary point k = (0.5, 0.5, 0) (2 valleys, 0.05 eV higher). Here k is in the reciprocal axes of the conventional cell. Valleys with a barrier of under 15 meV between them count as one.", "The undoped values hang on the gap, and the coefficient above all on the assumption that electrons and holes have the same relaxation time. At 600 K they hold only for a perfect crystal, since a real one's defects can outnumber so few carriers. At 600 K the coefficient can be tens of μV/K off, since the sums count no state over 18 kT from the Fermi level. At 300 K the gap is too wide for the sums to give them.", "The values without an axis are for grains of all orientations side by side. It can conduct under 5% as well along a as it does at best, so the coefficient there is of little use, and a few carriers of the other sign can set it.", "The remaining notes are on the crystal's structure and ground state.", "At its size, the gap in r²SCAN+rVV10 is typically 20 to 40% too narrow, by our tests, and can be under half the real one."]}, "run_times": {"this_property": ["r²SCAN single point, 2 runs (18 atoms): 13 s (3×3×3 k-mesh) and 26 s (90 k-points) on 4 vCPUs (AMD EPYC).", "r²SCAN single point with band energies, 2 runs (18 atoms, 3×3×3 k-mesh): 10 s (bands at 37 k-points) and 12 s (bands at 52 k-points) on 16 vCPUs (AMD EPYC).", "r²SCAN single point with band energies (18 atoms, 3×3×3 k-mesh, bands at 11 k-points): 16 s on 4 vCPUs (AMD EPYC).", "r²SCAN+SOC single point with band energies, 4 runs (18 atoms, 3×3×3 k-mesh): from 31 s (bands at 24 k-points) to 3.5 min (bands at 147 k-points) on 16 vCPUs, summing to 8.2 min.", "BoltzTraP2, band interpolation and Boltzmann transport (18 atoms, 16 bands, 388 irreducible k-points): 5 s on 4 vCPUs (AMD EPYC).", "BoltzTraP2, band interpolation and search for valleys (18 atoms, 16 bands, 388 irreducible k-points): 3 s on 4 vCPUs (AMD EPYC).", "Together these used 2.4 vCPU-hours."]}}